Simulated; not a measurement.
{"formula": "Au7P10I", "space_group": "P-31m", "property": "relaxed structure and formation energy", "method": {"name": "r²SCAN", "program": "dft", "known_error": "On compounds other than oxides and halides in our tests, it missed measured formation enthalpies by 0.06 eV per atom and volumes by 1.6% on average. Its competing phases and elements may have used any of our builds. Put on one zero, their energies agreed within 0.13 meV per atom in nine of ten, but about one magnetic run in fifty ended in another state."}, "notes": ["A learned potential took the relaxation's first steps, and DFT finished it. No distortion of lower symmetry was looked for, except any that an order of spins or orbitals brings, so the crystal may be unstable against one.", "The values with spin–orbit coupling rest on a further run, with no atom moved. All the others leave it out.", "The hull is built from a list of measured and predicted phases of these elements, in the same method. Most of those were relaxed by a learned potential and then loosely by DFT, which in a few left the potential's cell as it was.", "In our tests the cohesive energies of 22 transition metals missed by 0.4 eV per atom on average, and a compound carries its elements' errors in proportion.", "A label such as Au1 counts that element's sites, in the structure's order.", "The formation energy is relative to fcc Au, black P (measured enthalpies usually start from red P or else from white P, which lies higher) and solid I₂.", "With spin–orbit coupling a gap in r²SCAN is usually too narrow, so it needn't be nearer the real one than the gap without."], "caution": "Some of these results are doubtful; see the notes after them.", "values": {"formation_energy_eV_per_atom": -0.193, "energy_above_hull_meV_per_atom": 0, "cohesive_energy_eV_per_atom": 3.47, "band_gap_eV": 0.68, "gap_is_direct": false, "least_direct_gap_eV": 0.8, "density_g_per_cm3": 8.03, "volume_Å3_per_atom": 20.86, "magnetic_order": "none", "formation_energy_with_spin_orbit_eV_per_atom": -0.191, "band_gap_with_spin_orbit_eV": 0.57, "least_direct_gap_with_spin_orbit_eV": 0.65, "dimensions_of_bonding": 3, "is_polar": false, "nearest_neighbours_Å": {"P–P": 2.22, "Au–P": 2.32, "Au–I": 3.1}, "neighbours": {"Au1": "2 P at 2.32 Å (180° apart), 3 Au at 3.60 Å and 3 I at 3.60 Å", "Au2": "3 P at 2.35 Å and 1 I at 3.10 Å [AuP₃I, with angles of 96 and 119°]", "Au3": "2 P at 2.35 Å (180° apart)", "P1": "3 P at 2.22 Å and 1 Au at 2.32 Å", "P2": "2 P at 2.22 Å and 2 Au at 2.35 Å", "I": "8 Au (2 at 3.10 and 6 at 3.60 Å, the nearest two 180° apart)"}, "shortest_distances_of_other_pairs_Å": {"Au–Au": 3.12}, "lowest_mixture_of_other_formulas": [{"formula": "Au2P3", "space_group": "C2/m", "share_of_atoms": 0.778, "formation_energy_eV_per_atom": -0.166, "structure_is_from": "the Materials Project"}, {"formula": "AuP", "space_group": "Imma", "share_of_atoms": 0.156, "formation_energy_eV_per_atom": -0.157, "structure_is_from": "Alexandria"}, {"formula": "PI5", "space_group": "Pbcm", "share_of_atoms": 0.067, "formation_energy_eV_per_atom": -0.098, "structure_is_by_analogy": true}], "energy_above_that_mixture_meV_per_atom": -33}, "measured": ["Measured at an unlisted temperature: a = 6.180 Å and c = 11.122 Å (Jeitschko and Möller, Acta Crystallographica B, 1979; COD 2105398). The relaxed volume is 2.1% larger. In the measured cell, the relaxed fractional coordinates put every atom within 0.03 Å of its measured place.", "Measured: volume 20.44 Å³/atom (diffraction)."], "structure": {"cell": {"a": 6.236, "c": 11.148}, "sites": [["Au", "2c", "1/3", "2/3", 0], ["Au", "2e", 0, 0, 0.2782], ["Au", "3g", 0.5, 0, 0.5], ["P", "4h", "1/3", "2/3", 0.2079], ["P", "6k", 0.375, 0, 0.301], ["I", "1a", 0, 0, 0]], "relaxed_in": "r²SCAN", "before_relaxation": {"source": "a measured one from the Crystallography Open Database", "space_group": "P-31m", "cell": {"a": 6.18, "c": 11.122}, "sites": [["Au", "2c", "1/3", "2/3", 0], ["Au", "2e", 0, 0, 0.276], ["Au", "3g", 0.5, 0, 0.5], ["P", "4h", "1/3", "2/3", 0.2087], ["P", "6k", 0.3756, 0, 0.3018], ["I", "1a", 0, 0, 0]]}}, "notes_on_the_results": {"notes": ["With a gap as narrow as this crystal's, r²SCAN can put the wrong valley lowest, as it does in Ge.", "Through its 2 P and 3 I, Au1 shares edges with 3 Au, and corners with 15 Au (Au–I–Au 90 to 180°). Through its 3 P and 1 I, Au2 shares corners with 10 Au (Au–P/I–Au 90 to 180°). Through its 2 P, Au3 shares corners with 2 Au (Au–P–Au 116°).", "Another structure of this formula, one from the Materials Project in space group P-62m, lies 16 meV per atom above the crystal.", "The relaxed crystal is itself among the listed phases, one from the Materials Project, and the Materials Project or the COD lists a sample in its space group.", "No moments survive from a start with parallel spins.", "The band gap is indirect, from a point near k = (0.48, 0.04, 0.16) to Γ. The least direct gap lies at Γ. Here k is in the reciprocal axes of the conventional cell.", "In our tests on compounds of Rh, Ir, Pd, Pt or Au with oxygen or a halogen, so narrow a gap in r²SCAN was typically 45 to 65% narrower than HSE06's, which may itself be too wide."]}, "run_times": {"relaxation_and_ground_state": ["r²SCAN single point, 3 runs (18 atoms): from 13 s (48 k-points) to 25 s (144 k-points) on 4 vCPUs (AMD EPYC), summing to 54 s.", "r²SCAN relaxation (18 atoms, 75 k-points, 6 steps): 10 s on 16 vCPUs (AMD EPYC).", "r²SCAN single point with band energies, 3 runs (18 atoms, 75 k-points): from 9 s (bands at 22 k-points) to 12 s (bands at 68 k-points) on 16 vCPUs (AMD EPYC), summing to 30 s.", "r²SCAN+SOC single point with band energies, 2 runs (18 atoms, 48 k-points): 15 s (bands at 9 k-points) and 23 s (with a search for the band edges over many further k-points) on 16 vCPUs (AMD EPYC).", "Together these used 24 vCPU-minutes."]}}